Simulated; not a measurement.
{"property": "adsorption energy", "adsorbate": "ZrCl4", "adsorbate_name": "zirconium tetrachloride", "adsorbate_formula": "Cl4Zr", "surface": "a free monolayer of WS₂", "series": ["Adsorption of compounds of Zr on a free monolayer of WS₂, changing the ligands", "Adsorption of the compounds MCl4 on a free monolayer of WS₂, changing the central atom M", "Adsorption of ZrCl4 on layered materials, changing the material"], "definition": "The energy of the slab with one adsorbate, less those of the relaxed clean slab and the free adsorbate, so that a negative one means binding. It has no zero-point, thermal or spin–orbit term.", "method": "Plane-wave PAW DFT, with a dipole correction and Gaussian smearing of 0.01 eV, extrapolated to none. r²SCAN+rVV10 relaxed the slabs at a cutoff of 570 eV with a shifted 2×2 mesh. rev-vdW-DF2, RPBE-D3, HSE06-D3 and ωB97M-V are self-consistent single points on those structures, at 510 eV (570 for ωB97M-V). D3 is the dftd3 library's, with zero damping for RPBE and Becke–Johnson damping for HSE06. The free adsorbate is in a box, at Γ. The DFT code's cutoffs are the middle of a smooth edge, and its single points have its search for lower electronic states. The slab's runs have no spin, and that with the adsorbate was tested for a magnetic state.", "slab": "The sheet has the bulk crystal's lattice, and one atom is held so that it can't drift. Its cell has 32 S and 16 W, and one adsorbate on one side, which is 0.72 per nm².", "search": "The learned potential PET-MAD with D3 and another learned potential proposed poses from 208 starts and 48 further moves. DFT took a few steps in 10 trials, and went on to relax 4. The search was for the whole molecule, and didn't look for its reactions, whose products may lie much lower. Starts were put in contact, so a barrier may lie between the gas and a structure here.", "known_errors": "Against 9 measured energies of hydrocarbons, N₂ and CO on graphite or graphene, r²SCAN+rVV10 passed our check. It missed them by 0.01 eV on average (3% of their mean), and changes between like cases by 0.02 eV (7%). The other methods' errors in the energies were 6% in rev-vdW-DF2 and 6% in RPBE-D3. None of those adsorbates had Cl or Zr, so this case counts as unchecked. In 76 adsorptions of molecules on silicon and, less often, its oxide and nitride, mostly weak ones, the mean differences from our values corrected to CCSD(T) were 8% (0.05 eV) for r²SCAN+rVV10, 10% for rev-vdW-DF2, 12% for ωB97M-V, 15% for RPBE-D3 and 17% for HSE06-D3. In 70 random cases, two searches that were at least as thorough as this one differed by over 0.05 eV in five (by up to 1.2 eV, or about 50%), and in a sixth only one of them found a minimum with the molecule whole. So a lower structure is missed in a few per cent or more. In 25 cases, 1.3 to 2 times the area moved the energy by 0.02 eV on average (1%), and 0.19 at most. In 27 cases on nine crystalline faces, a slab half as thick again moved it by 0.01 eV on average (1%) and 0.08 at most, but on rutile TiO₂(110) the thickness moved it by up to 0.3 eV (12%).", "adsorption_energy_eV": {"r²SCAN+rVV10": -0.44, "rev-vdW-DF2": -0.42, "RPBE-D3": -0.52, "HSE06-D3": -0.81, "ωB97M-V": -0.55}, "agreement": "The 5 functionals agree on the sign. They span 0.39 eV, or 89% of r²SCAN+rVV10's value.", "in_r²SCAN+rVV10": {"geometry": {"about": "A bond here is a distance within 0.4 Å of the sum of two covalent radii, or 0.3 Å with H.", "binding": "No atom of it is within bonding distance of the surface, and it has no ordinary hydrogen bond.", "pair_that_comes_nearest_to_a_bond_ang": {"adsorbate Zr to surface S": 3.89}, "height_of_its_lowest_Cl_over_the_outermost_S_ang": 3.21, "its_most_changed_bonds_free_and_adsorbed_ang": {"Zr–Cl": [[2.324, 2.319], [2.323, 2.327], [2.323, 2.327], [2.323, 2.327]]}, "largest_move_in_the_slab_but_for_H_ang": {"S": 0.01}, "shortest_distance_to_its_periodic_images_ang": 8.83}, "parts_of_the_energy_eV": {"straining_the_slab": 0.0, "straining_the_adsorbate": 0.01, "joining_the_two_in_those_shapes": -0.45}, "rVV10's_term_within_the_whole_eV": -0.34, "bader_charges_e": {"net_on_the_adsorbate's_atoms": -0.01}, "dipole_of_the_free_adsorbate_debye": 0.01, "shift_of_the_vacuum_level_on_adsorption_eV": 0.06, "vibrations": {"about": "Harmonic and unscaled. The slab is fixed. Modes against the surface are rough, and those under 100 cm⁻¹ aren't listed.", "free_per_cm": [425, 423, 422, 373, 105, 104, 104], "adsorbed_per_cm": [421, 417, 417, 372, 112, 112, 103], "change_of_zero_point_energy_on_adsorption_eV": 0.01}, "structure": {"about": "In Å, from the slab's nearest atom, with z along the outward normal.", "cell_ang": [[12.682, 0.0, 0.0], [-6.341, 10.983, 0.0], [0.0, 0.0, 24.0]], "adsorbate": ["Zr -3.17 0.01 3.90", "Cl -3.17 -2.22 3.21", "Cl -1.24 1.12 3.21", "Cl -5.09 1.12 3.21", "Cl -3.17 0.01 6.22"], "nearest_atoms_of_the_slab": ["S 0.00 0.00 0.00", "S -1.59 2.76 0.00", "S -1.58 -2.74 0.00", "S -4.76 2.76 0.00", "S -4.77 -2.74 0.00", "S -6.35 0.00 0.00", "S -3.18 0.00 0.01", "S 1.58 2.75 0.00", "S -3.18 -5.49 0.00", "S -7.93 2.75 0.00"]}}, "orbital_levels_from_the_vacuum_eV": {"about": "A thin slab's edges differ from a thick crystal's, and may be those of either face. An empty level within 1.2 eV of the vacuum is left out.", "r²SCAN+rVV10": {"clean_slab_over_the_whole_zone": {"highest_filled": -5.95, "lowest_empty": -3.98}, "free_adsorbate": {"highest_filled": -8.67, "lowest_empty": -3.37}, "clean_slab_on_the_mesh": {"highest_filled": -6.01, "lowest_empty": -3.9}, "with_the_adsorbate_on_the_mesh": {"highest_filled": -6.05, "lowest_empty": -3.96, "shares_of_those_on_the_adsorbate": [0.01, 0.0]}}, "HSE06": {"clean_slab_over_the_whole_zone": {"highest_filled": -6.12, "lowest_empty": -3.79}, "free_adsorbate": {"highest_filled": -9.3, "lowest_empty": -3.11}, "clean_slab_on_the_mesh": {"highest_filled": -6.19, "lowest_empty": -3.69}, "with_the_adsorbate_on_the_mesh": {"highest_filled": -6.27, "lowest_empty": -3.77, "shares_of_those_on_the_adsorbate": [0.0, 0.0]}}}, "runs_below": "They are those on the slab with its adsorbate, and any that ran out of memory. The references' had like inputs, and are left out with their warnings. The first steps were stopped after six on purpose, which the DFT code can call a failure.", "run_times": ["relaxations with a learned potential, and not DFT (53 atoms): 17 s on one shared H100.", "search for poses with the learned potential PET-MAD-S 1.6.0 and D3 (53 atoms): 253 s on 16 vCPUs (Intel Xeon).", "r²SCAN+rVV10 first steps from several poses in the DFT code, 3 runs (53 atoms): 207 to 487 s each on 8 vCPUs (AMD EPYC).", "r²SCAN+rVV10 relaxation, 2 runs (53 atoms): 30 to 88 s each on 8 vCPUs (AMD EPYC, Intel Xeon).", "r²SCAN+rVV10 forces at displaced structures, for vibrations, in the DFT code (53 atoms): 2,247 s on 8 vCPUs (Intel Xeon).", "r²SCAN+rVV10 single point, 2 runs (53 atoms): 215 to 261 s each on 8 vCPUs (AMD EPYC).", "rev-vdW-DF2 and RPBE single points (53 atoms): 44 s on 8 vCPUs (AMD EPYC).", "HSE06 single point (53 atoms): 550 s on 8 vCPUs (AMD EPYC).", "run in the DFT code that needed more memory: 1,645 s on 8 vCPUs (AMD EPYC).", "ωB97M-V single point (53 atoms): 1,378 s on 16 vCPUs (AMD EPYC)."]}